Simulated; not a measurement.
{"formula": "Ba5SrO6", "space_group": "C2/m", "property": "point defect", "of": {"defect": "K on Ba's site", "site": ["Ba", "4g", 0, 0.3355, 0]}, "method": {"name": "HSE06 supercell at one k-point, with the atoms held where r²SCAN left them after a search in PBEsol, and corrected for its size", "program": "VASP 6.6.1, with our DFT code for the band gap and the permittivities, and pydefect 0.10.1 for the correction", "known_error": "Only two deep acceptors' levels were checked, which were 0.06 and 0.13 eV deeper than measured; it binds localised holes less deeply than our study in r²SCAN, by up to 2 eV in the widest gaps."}, "notes": ["Charges from +1 to −1 were calculated, in a supercell of 48 atoms whose images lie 10.3 Å apart. There, at one mean-value k-point, away from Γ, VASP relaxed twelve defect structures with PBEsol, and then, with r²SCAN, the best at each charge that the defect held. A relaxation stops, often at its first step in the second functional, once it is predicted to gain under 4 meV more in the first or 8 meV in the second, and that gain is counted. One that runs out of steps may have up to 50 meV left. The size correction (after Kumagai and Oba) uses a static permittivity of 47 to 50 by axis. Of three sites it is on the one that is lowest at a charge of −1, by 0.01 and 0.09 eV in PBEsol. Its other charges were started only there, and on another site its levels may differ.", "Only the nearest neighbours are listed, so longer bonds may be left out.", "The remaining notes are on the crystal's structure and ground state.", "The gap in r²SCAN is typically 20 to 30% too narrow, by our tests."], "caution": "Some of these results are doubtful; see the notes after them.", "values": {"host_band_gap_eV": 3.48, "stable_charges": [0, -1], "further_charges_may_be_stable": true, "transition_levels": [{"charges": "0/-1", "above_valence_band_eV": null, "below_conduction_band_eV": null}]}, "structure": {"cell": {"a": 6.717, "b": 11.636, "c": 6.706, "beta": 109.49}, "sites": [["Ba", "2a", 0, 0, 0], ["Ba", "4g", 0, 0.3355, 0], ["Ba", "4h", 0, 0.1672, 0.5], ["Sr", "2d", 0, 0.5, 0.5], ["O", "4i", 0.2611, 0, 0.7452], ["O", "8j", 0.2415, 0.3398, 0.7439]], "relaxed_in": "r²SCAN", "starting_structure": "a calculated one from the Alexandria database"}, "ground_state": {"method": "r²SCAN", "program": "our DFT code", "energy_above_hull_meV_per_atom": 13, "magnetic_order": "none"}, "notes_on_the_results": {"notes": ["VASP then ran HSE06 on two of the defect's structures and on the perfect cell, with the atoms held. Those are the states that were stable in r²SCAN or might become so, and the hybrid hasn't tested any other charge. The valence-band top is the perfect cell's highest level, moved by r²SCAN's step from its k-point to the true top, and the gap of 3.5 eV is HSE06's by our DFT code.", "As the Fermi level rises through the gap, the defect's charge goes from 0 to −1. (0/−1) isn't settled: at a charge of 0, the study in r²SCAN, with self-interaction taken out, traps its hole, and the hybrid binds it less than that study does, and by under 0.6 eV if at all, on a structure from that study. It isn't known whether the defect can turn positive.", "Counting from the valence-band top, the study from r²SCAN's energies, in the same gap, has (0/−1) at 0.49 eV. That study's energy at a charge of 0 isn't plain r²SCAN's, whose self-interaction tends to spread a carrier. The trapped hole's energy is taken from its orbital, as calculated in the same structure without that carrier.", "At a charge of −1, it has 6 O at 2.82 to 2.98 Å, where Ba had 6 O at 2.71 to 2.85 Å.", "In HSE06 some of the charge is in a band at a charge of 0, so that state is left out.", "With self-interaction taken out, the study in r²SCAN traps a hole 0.49 eV from the valence-band top, at a charge of 0. Methods can differ by half an eV or more on such a carrier, even on one structure.", "These further numbers aren't settled. A state at a charge of 0 isn't counted, since some of the charge is in a band. If it is counted, then by HSE06's own states, at 0 and −1, (0/−1) lies 0.15 eV above the valence-band top. The energy of so spread a hole depends on the cell. At its one k-point, the perfect crystal's highest filled level lies 0.05 eV below the valence-band top, and the hole gains up to 0.13 eV by exchange with itself.", "No starting structure put a second hole into the first one's distortion, so a state with two may lie lower than any here, which would deepen its level or add one.", "HSE06 often makes so wide a gap too narrow, by a few tenths of an eV or, in the widest, by over 2 eV, so levels may lie further from one edge or both than is given, and one just inside the true gap may be missed."]}, "run_times": {"this_property": ["Our DFT code, r²SCAN single point (12 atoms, 36 k-points): 8 s on 4 vCPUs (Intel Xeon 6975P-C).", "Our DFT code, HSE06 single point with band energies (12 atoms, 36 k-points, bands at 1 k-point): 40 s on 16 vCPUs (AMD EPYC).", "Our DFT code, r²SCAN single point with band energies (12 atoms, 100 k-points, bands at 4 k-points): 15 s on 4 vCPUs (Intel Xeon Platinum 8124M).", "Our DFT code, r²SCAN DFPT Γ-point phonons, permittivity and Born charges with their ground state (12 atoms, 4×4×4 k-mesh, further k-points of its own for the field's response): 95 s on 4 vCPUs (Intel Xeon 6975P-C).", "pydefect, finite-size charge corrections, 16 runs: 2 to 4 s each on 4 vCPUs, summing to 36 s.", "Its runs, timed or not, include those on the perfect crystal, and the semilocal search for the defect's structures."]}}